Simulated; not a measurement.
{"property": "migration barrier of a dopant or an impurity", "host": "Y2O3", "host_structure": "bixbyite", "guest": "Sn", "defect": "interstitial Sn", "charge": 0, "unpaired_electrons": 0, "choice_of_charge": "A rough first look in r²SCAN tried the charges +4, +2 and 0. This one was taken as the lowest of those over part of the gap. It needn't be the stable one at a given Fermi level.", "definition": "The highest point of the lowest path that was found on which the guest can travel without end in at least one direction, counted from the defect's lowest form (a form is a relaxed local minimum), at a fixed charge and spin. As for diffusion in equilibrium, the path needn't pass through that form, though a guest that starts there has to get out of it first. The guest may take a host atom's site while that atom stays beside it (within 3.3 Å for the lowest form, unless the path has a lower one, and about 4.7 Å on the way, or 0.3 Å more in the larger cell). It leaves out the energy to form the defect, and any trapping at others.", "method": "Plane-wave PAW DFT in our DFT code, on the host's r²SCAN lattice, with the supercell fixed and all atoms free. Forms were relaxed from many starts and joined by climbing-image elastic bands, in r²SCAN at 420 eV, in 80 sites with one mean-value k-point. The search then went on from its low forms and hops in 320 sites with the Γ point. In all it took 178 relaxations and 130 bands in r²SCAN. r²SCAN's barrier is from single points on the deciding structures, at 520 eV with one mean-value k-point. HSE06's adds to each of those the change from r²SCAN to HSE06 in the 80-site cell, where both relaxed the forms and the bands. HSE06 had no search of its own. The barrier has no spin polarisation. Single points at 420 eV, with the searches' k-points, then tested the lowest form and the highest saddle against r²SCAN's triplet and, if that lay under 2.5 eV above, against a start with opposite spins. Warnings about magnetism can come from those. There is no zero-point, thermal, spin–orbit or added dispersion term.", "known_errors": "Against measured barriers of interstitials, r²SCAN missed 13 in covalent semiconductors, mostly silicon, by 0.11 eV on average (at worst 0.75 too low); 5 of H, Li and He in TiO₂, SnO₂ and In₂O₃ by 0.42 eV on average (at worst 1.15 too low); and 10 loosely measured ones, most in nitrides, by 0.43 eV on average (at worst 1.15 too low). HSE06 did about as well. None was of a halogen or in HfO₂, ZrO₂ or Al₂O₃, and a measured barrier can include trapping or be along a harder direction. The search can miss a lower form or path. A second one, with other random starts and twice the effort, moved 3 of 97 barriers by over 0.1 eV. VASP, on the same structures, came within 0.02 eV of 18 r²SCAN barriers of closed-shell defects in hosts with a gap, on average, and 0.11 at worst.", "doubts": ["Some of these results are doubtful; see the notes after them."], "migration_barrier_eV": {"r2SCAN": 1.54, "HSE06": null}, "r2SCAN_barrier_is_for_travel": "in all three dimensions", "why_null": {"HSE06": "In the smaller cell the highest point of its hop was an end that had to be held in place, so HSE06's change wasn't taken at a saddle."}, "directions": {"about": "These are r²SCAN's as relaxed, and those by extent count from form A. Directions and planes are in the conventional cell, and stand for their equivalents, which together may span more dimensions than one path does. All but the lowest had a lighter search, and so are upper bounds.", "r2SCAN_barriers_by_extent_of_travel_eV": {"in all three dimensions": 1.54}}, "path": {"about": "Structures and energies here are r²SCAN's as relaxed, before the final single points, and energies count from form A. A letter stands for all of a form's copies by symmetry, and a hop may be taken either way. Up to five of the lowest forms are listed, with those on the path. Other atoms than those named may lie well off their sites.", "forms": {"A": {"r2SCAN_energy_eV": 0.0, "is": "Sn between the sites, with a displaced Y atom 2.8 Å from it. Nearest to the guest are 3 O at 2.34 Å and 1 Y at 2.83 Å."}, "B": {"r2SCAN_energy_eV": 0.38, "is": "Sn between the sites, with a displaced O atom 3.4 Å from it. Nearest to the guest are 2 O at 2.14 to 2.15 Å."}, "C": {"r2SCAN_energy_eV": 0.76, "is": "Sn between the sites. Nearest to the guest are 2 O at 2.05 to 2.07 Å."}, "D": {"r2SCAN_energy_eV": 1.05, "is": "Sn between the sites, with a displaced O atom 2.1 Å from it. Nearest to the guest are 2 O at 2.06 to 2.08 Å."}, "E": {"r2SCAN_energy_eV": 1.12, "is": "Sn between the sites, with a displaced O atom 4.0 Å from it. Nearest to the guest are 2 O at 2.05 to 2.08 Å."}, "F": {"r2SCAN_energy_eV": 1.18, "is": "Sn between the sites, with a displaced Y atom 2.8 Å from it. Nearest to the guest are 2 O at 2.11 to 2.12 Å and 1 O at 2.64 Å."}, "G": {"r2SCAN_energy_eV": 1.19, "is": "Sn between the sites. Nearest to the guest are 3 O at 2.16 to 2.39 Å and 1 Y at 2.67 Å."}, "H": {"r2SCAN_energy_eV": 1.32, "is": "Sn between the sites. Nearest to the guest are 2 O at 2.07 Å."}}, "hops": [{"hop": 1, "between": ["A", "B"], "largest_moves": "O by 1.8 Å", "r2SCAN_energies_along_it_eV": [0.0, 0.13, 0.45, 0.64, 0.53, 0.38]}, {"hop": 2, "between": ["B", "E"], "largest_moves": "Sn by 1.7 Å and Y by 1.2 Å", "r2SCAN_energies_along_it_eV": [0.38, 0.45, 0.64, 0.78, 0.92, 1.26, 1.15, 1.12]}, {"hop": 3, "between": ["E", "H"], "largest_moves": "O by 1.8 Å", "r2SCAN_energies_along_it_eV": [1.12, 1.16, 1.25, 1.49, 1.54, 1.45, 1.32], "is_the_highest": true}], "a_sequence_of_hops_that_repeats": [1, 2, 3, 3, 2, 1], "at_the_highest_saddle": "Nearest to the guest are 2 O at 2.06 to 2.08 Å."}, "r2SCAN_as_relaxed_by_sites_in_the_supercell_eV": {"80": 1.72, "320": 1.54}, "structures": {"about": "The cells are the host's r²SCAN ones. The atoms are those within 4.5 Å of the guest, in Å from it, as r²SCAN relaxed them. The saddle needn't lie beside the lowest form.", "space_group": "Ia-3 (206)", "conventional_cell_ang": [[10.609, 0.0, 0.0], [0.0, 10.609, 0.0], [0.0, 0.0, 10.609]], "supercell_ang": [[-10.609, 10.609, 10.609], [10.609, -10.609, 10.609], [10.609, 10.609, -10.609]], "lowest_form": ["Sn 0.00 0.00 0.00", "O -1.97 0.78 -0.99", "O 0.78 1.00 1.97", "O 0.99 -1.97 -0.78", "Y -1.63 -1.63 1.63", "Y 1.95 -0.64 -2.31", "Y 2.31 1.95 0.65", "Y -0.65 2.31 -1.95", "O -2.23 -2.37 -0.35", "O 0.35 -2.23 2.37", "O -2.37 0.35 2.23", "O 3.23 0.31 -0.70", "O 0.31 0.70 -3.23", "O 0.70 3.23 -0.31", "Y 1.93 -0.70 3.04", "Y -0.70 -3.04 -1.93", "Y -3.04 1.93 0.70", "Y 1.61 -3.41 0.76", "Y -3.41 -0.76 -1.61", "Y -0.76 1.61 3.41", "O 3.57 0.65 2.19", "O 0.65 -2.19 -3.58", "O -2.19 3.58 -0.65", "O 3.20 -2.20 1.78", "O -2.21 -1.77 -3.20", "O -1.78 3.21 2.21"], "highest_saddle": ["Sn 0.00 0.00 0.00", "O 1.32 -1.23 1.00", "O 1.33 1.16 -1.10", "O -1.72 -1.61 1.27", "O -1.68 1.61 -1.44", "Y -2.79 -0.08 -0.27", "Y -0.18 2.91 -0.24", "Y -0.31 -0.39 2.91", "Y -0.21 -2.94 0.07", "Y -0.29 0.30 -2.97", "Y 3.07 -0.06 -0.07", "O -1.96 -0.99 -3.06", "O 1.03 1.14 3.73", "O -1.67 1.14 3.53", "O 1.31 3.68 1.22", "O 0.92 -1.31 -3.89", "O 1.27 -3.76 -1.38", "O 3.71 1.56 1.30", "O 3.69 -1.69 -1.44", "O -4.05 1.10 0.98", "Y 2.52 -2.71 2.30", "Y 2.55 2.61 -2.43", "O -1.59 3.99 1.00", "O 1.29 -1.71 3.90", "O 0.90 -4.11 1.50", "O 0.94 4.04 -1.68"]}, "notes_on_the_results": {"doubts": ["The lowest form's or the saddle's largest moves, in the smaller cell and then in HSE06, add up to over 0.8 Å, so HSE06's value is less sure."]}, "warnings_in_any_run_including_those_set_aside": {"cutoff_below_recommended": "The cutoff of 420 eV is below the recommended 500 eV.", "neb_end_point": "The last end point has a residual force of 1.06 eV/Å, so the barrier from this end point is underestimated.", "barrier_in_doubt": "The path is highest at an end point, so it has no barrier, to the accuracy of force_tolerance.", "changed_orbitals": "An atom's p, d or f electrons moved to other orbitals or atoms between two SCF runs.", "lost_moment": "An atom or the cell lost its initial magnetic moment."}, "run_times": ["a first look at one charge, with several r²SCAN relaxations side by side, in our DFT code (81 atoms): 208 s on 16 vCPUs (AMD EPYC).", "a stretch of the search, which is many r²SCAN relaxations and elastic bands, in our DFT code, 6 runs (81 to 321 atoms): 5,937 to 6,833 s each on 16 vCPUs (AMD EPYC).", "r²SCAN single point, in our DFT code, 2 runs (81 atoms): 20 to 25 s each on 16 vCPUs (AMD EPYC).", "r²SCAN single point, at the higher cutoff and on the finer mesh, in our DFT code, 4 runs (321 atoms): 162 to 203 s each on 16 vCPUs (AMD EPYC).", "relaxations in r²SCAN and then in HSE06, in our DFT code (81 atoms): 109 s on 16 vCPUs (AMD EPYC).", "elastic bands in r²SCAN and then in HSE06, with their ends' relaxations, in our DFT code, 3 runs (81 atoms): 421 to 546 s each on 16 vCPUs (AMD EPYC).", "HSE06 single point, in our DFT code (81 atoms): 67 s on 16 vCPUs (AMD EPYC).", "r²SCAN single points that test a closed shell against spin-polarised states, in our DFT code (321 atoms): 878 s on 16 vCPUs (AMD EPYC).", "r²SCAN and HSE06 single points that test a closed shell against spin-polarised states, in our DFT code, 2 runs (81 atoms): 226 to 359 s each on 16 vCPUs (AMD EPYC)."]}